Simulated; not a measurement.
{"formula": "CsKCl2", "space_group": "R-3m", "property": "band gap", "method": {"name": "HSE06, without phonons or spin–orbit coupling, but for the values that name the coupling", "program": "dft"}, "values": {"band_gap_eV": 6.33, "gap_type": "direct", "valence_top_at": "Γ", "conduction_bottom_at": "Γ", "least_direct_gap_eV": 6.33, "band_gap_with_spin_orbit_eV": 6.29}, "structure": {"cell": {"a": 4.603, "c": 23.19}, "sites": [["Cs", "3a", 0, 0, 0], ["K", "3b", 0, 0, 0.5], ["Cl", "6c", 0, 0, 0.2402]], "relaxed_in": "r²SCAN+rVV10", "starting_structure": "a calculated one from the Alexandria database"}, "ground_state": {"method": "r²SCAN+rVV10", "program": "dft", "energy_above_hull_meV_per_atom": 31, "band_gap_eV": 5.52, "magnetic_order": "none"}, "notes_on_the_results": {"notes": ["The gap with spin–orbit coupling is HSE06's, less the 0.04 eV that the coupling takes from the gap in r²SCAN on this structure."], "on_the_method": {"known_error": "In our tests on 19 halides to which it gave over 6 eV, HSE06 was 2 eV narrower than the measured gap on average."}}, "run_times": {"this_property": ["HSE06 single point with band energies (4 atoms, 32 k-points, bands at 1 k-point): 3 s on 16 vCPUs (AMD EPYC).", "r²SCAN single point, 2 runs (4 atoms): 4 s (64 k-points) and 6 s (256 k-points) on 4 vCPUs (Intel Xeon).", "r²SCAN single point with band energies, 2 runs (4 atoms, 64 k-points): 4 s (bands at 3 k-points) and 6 s (bands at 48 k-points) on 4 vCPUs (Intel Xeon).", "r²SCAN+SOC single point with band energies (4 atoms, 64 k-points, with a search for the band edges over many further k-points): 5 s on 16 vCPUs (AMD EPYC).", "Together these used 3.5 vCPU-minutes.", "Of these, the runs added for a study of the band edges with spin–orbit coupling (methods run: r²SCAN, r²SCAN+SOC) used 2.7 vCPU-minutes.", "A calculation may also rest on runs that weren't added for it."]}}